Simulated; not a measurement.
{"formula": "K3Sc3USe8", "space_group": "R-3m", "property": "effective masses", "method": {"name": "r²SCAN+rVV10 without spin–orbit coupling or phonons, as the bare bands' conductivity masses, averaged over each edge's carriers at 300 K", "program": "The DFT code and BoltzTraP2 26.3.1", "known_error": "We have no test on magnets or on f bands, whose masses depend strongly on the functional."}, "notes": ["A carrier's mass is the harmonic mean over directions.", "The distance to the next band is the least at one k-point, among the states within 0.1 eV of the edge.", "The masses are averaged over magnetic domains.", "A density-of-states mass is that of one band with both spins which would hold as many carriers.", "The moments are held in their order, which a real crystal may have lost at 300 K. Another order, even of nearly the same energy, can halve or double a heavy mass.", "Values are capped at 50 mₑ. A heavier mass is only rough, and the interpolation's noise can make it far too light.", "In reality an actinide's 5f bands are much changed by spin–orbit coupling and by correlation, which are left out, so the figures for any edge that is made of them are only a rough guide.", "Coordinates of k are in the reciprocal axes of the conventional cell.", "The remaining notes are on the crystal's structure and ground state.", "A partly filled 5f shell has several states in r²SCAN, and a calculation can end in one that is up to 0.1 eV per atom above the lowest, with another gap and another ranking of the magnetic orders.", "The ground state's moments on uranium are the spins alone, without the orbital moments that spin–orbit coupling brings. The real moments on uranium, and their order, may be quite different, or they may vanish.", "r²SCAN puts the filled 5f levels of uranium too high and the empty ones too low, so the real gap may be much wider than r²SCAN's.", "r²SCAN+rVV10 can choose the wrong magnetic order, or give one to a crystal that really has none."], "caution": "Some of these results are doubtful; see the notes after them.", "values": {"electron_mass_mₑ": 2.7, "electron_masses_by_direction_mₑ": {"in the ab plane": 1.8, "along c": "over 50"}, "electron_density_of_states_mass_mₑ": 2.9, "effective_density_of_conduction_states_at_300_K_per_cm3": 1.2e+20, "conduction_bottom_at": "zone-boundary point k = (0, 0.5, 1)", "distance_to_the_next_conduction_band_of_its_spin_eV": 0.26, "distance_to_the_conduction_bottom_of_the_other_spin_eV": 0.57, "hole_mass_mₑ": 1.1, "hole_masses_by_direction_mₑ": {"in the ab plane": 0.76, "along c": 29}, "hole_density_of_states_mass_mₑ": 1.1, "effective_density_of_valence_states_at_300_K_per_cm3": 2.7e+19, "valence_top_at": "Γ", "distance_to_the_next_valence_band_of_its_spin_eV": 0.42, "distance_to_the_valence_top_of_the_other_spin_eV": 1.08}, "structure": {"cell": {"a": 7.972, "c": 22.795}, "sites": [["K", "9d", 0.5, 0, 0.5], ["Sc", "9e", 0.5, 0, 0], ["U", "3a", 0, 0, 0], ["Se", "6c", 0, 0, 0.268], ["Se", "18h", 0.1603, 0.8397, 0.5998]], "relaxed_in": "r²SCAN+rVV10", "starting_structure": "a calculated one from the Alexandria database"}, "ground_state": {"method": "r²SCAN+rVV10", "program": "dft", "energy_above_hull_meV_per_atom": 6, "magnetic_order": "ferromagnetic", "kind_of_order_is_decided_in_this_method": false}, "notes_on_the_results": {"notes": ["Electrons, whose edge lies at the zone-boundary point k = (0, 0.5, 1): 1.80 mₑ in the ab plane and 170 along c, with a harmonic mean of 2.69. Their density-of-states mass, that of one band with both spins which would hold as many carriers as all their valleys do, is 2.88 mₑ. At the edge's own wavevector, the next band of its spin lies 0.37 eV higher. Among the states within 0.1 eV of the edge, that vertical distance falls to about 0.26 eV. The other spin's edge lies about 0.57 eV higher.", "HSE06 puts the conduction bottom at Γ, so the electrons' masses may differ from these.", "The gap of these bands, 0.34 eV, is well under HSE06's, 2.08, so their edges may be other states than the real ones, or have other shapes.", "The remaining notes are on the crystal's structure and ground state.", "The magnetic order is undecided, since an order that lay near or below parallel spins in rougher runs has no final run on this structure.", "The gap depends on the magnetic order: on the k-points of the final runs in r²SCAN+rVV10, an order with opposed spins at +2.7 meV per U has a gap about 0.3 eV wider than the given order's.", "A distortion to a lower symmetry strains the crystal by up to 0.2% and shifts atoms by up to 0.01 Å, which is averaged out in the structure that is given."]}, "run_times": {"this_property": ["r²SCAN+rVV10 single point with band energies, 5 runs (15 atoms, 100 k-points, spin-polarised): from 87 s (bands at 40 k-points) to 2.1 min (bands at 320 k-points) on 16 vCPUs (Intel Xeon), summing to 8.4 min.", "BoltzTraP2, band interpolation and Boltzmann transport (15 atoms, 3 bands, 513 irreducible k-points): 3 s on 4 vCPUs (AMD EPYC).", "Together these used 2.2 vCPU-hours."]}}